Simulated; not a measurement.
{"series": "Core levels after adsorption of Sn(NMe2)4 on Si(100)", "what_changes": "how the surface is ended", "about": "These values are gathered from the members' own records, and the series may have further members that aren't given here. A pair of members is compared in the methods that have both. The methods disagree on it if two put it in opposite orders, each by more than any stated margin, and it's otherwise too close to tell if one is within that margin. Signs are counted likewise. A percentage is null where the mean size is within the margin. Agreement between methods doesn't show that they're right.", "quantities": [{"quantity": "Sn 3d5/2 binding energy from the clean face's vacuum level, in eV", "methods_and_checks": ["Plane-wave PAW DFT in VASP 6.6.1, as the difference of total energies with and without a core hole, corrected on a surface for the hole's periodic images. Each functional takes the same structure, which r²SCAN+rVV10 in our DFT code relaxed, mostly from a learned potential's proposal. Each element's binding energies are tied to one measured line, so the functionals' agreement on their size shows little, and it's their changes between members that test them. The runs have a frozen core, and on our test molecules r²SCAN's 2p shifts of Al, Si, P and S were on average 6 to 7% larger than all-electron PySCF's, by up to 0.6 eV, and some metals' were off by as large a share or more. A small shift whose initial- and final-state parts nearly cancel can be off by a larger one. A member with unlike atoms of an element gives the sort that its note names. Unless the quantity names an element, that atom can be of another element from one member to the next, as the one that binds comes first. Outside metals each face has its own zero, its vacuum level, so a change of binding energy between faces includes that of their potentials, and spectra wouldn't show it as it stands. Members can differ in their site and coverage, and their own records have the known errors."], "members": [{"member": "bare Si(100), with buckled dimers (p(2×2))", "note": "3d5/2 of Sn in Sn(NMe2)4, bonded to 4 N; its own record has a doubt; its sort is unchecked against measurements. Its energy was slow to settle, probably as electrons drifted into a level that the hole pulls down, so every functional's value may include some or all of that transfer.", "HSE06": 491.69, "PBEsol": 491.25}, {"member": "Si(100)-(2×1), with one F on each dimer atom", "note": "3d5/2 of Sn in Sn(NMe2)4, bonded to 4 N; its own record has a doubt; its sort is unchecked against measurements. Its energy was slow to settle, probably as electrons drifted into a level that the hole pulls down, so every functional's value may include some or all of that transfer.", "r²SCAN": 492.84, "HSE06": 492.99, "PBEsol": 492.59}]}, {"quantity": "shift from free Sn(NMe2)4's Sn bonded to 4 N, in eV", "methods_and_checks": ["Plane-wave PAW DFT in VASP 6.6.1, as the difference of total energies with and without a core hole, corrected on a surface for the hole's periodic images. Each functional takes the same structure, which r²SCAN+rVV10 in our DFT code relaxed, mostly from a learned potential's proposal. Each element's binding energies are tied to one measured line, so the functionals' agreement on their size shows little, and it's their changes between members that test them. The runs have a frozen core, and on our test molecules r²SCAN's 2p shifts of Al, Si, P and S were on average 6 to 7% larger than all-electron PySCF's, by up to 0.6 eV, and some metals' were off by as large a share or more. A small shift whose initial- and final-state parts nearly cancel can be off by a larger one. A member with unlike atoms of an element gives the sort that its note names. Unless the quantity names an element, that atom can be of another element from one member to the next, as the one that binds comes first. Outside metals each face has its own zero, its vacuum level, so a change of binding energy between faces includes that of their potentials, and spectra wouldn't show it as it stands. Members can differ in their site and coverage, and their own records have the known errors."], "members": [{"member": "bare Si(100), with buckled dimers (p(2×2))", "note": "3d5/2 of Sn in Sn(NMe2)4, bonded to 4 N; counted from free Sn(NMe2)4's Sn bonded to 4 N; its own record has a doubt; its sort is unchecked against measurements. Its energy was slow to settle, probably as electrons drifted into a level that the hole pulls down, so every functional's value may include some or all of that transfer.", "HSE06": 0.11, "PBEsol": -0.08}, {"member": "Si(100)-(2×1), with one F on each dimer atom", "note": "3d5/2 of Sn in Sn(NMe2)4, bonded to 4 N; counted from free Sn(NMe2)4's Sn bonded to 4 N; its own record has a doubt; its sort is unchecked against measurements. Its energy was slow to settle, probably as electrons drifted into a level that the hole pulls down, so every functional's value may include some or all of that transfer.", "r²SCAN": 1.36, "HSE06": 1.41, "PBEsol": 1.26}]}, {"quantity": "N 1s binding energy from the clean face's vacuum level, in eV", "methods_and_checks": ["Plane-wave PAW DFT in VASP 6.6.1, as the difference of total energies with and without a core hole, corrected on a surface for the hole's periodic images. Each functional takes the same structure, which r²SCAN+rVV10 in our DFT code relaxed, mostly from a learned potential's proposal. Each element's binding energies are tied to one measured line, so the functionals' agreement on their size shows little, and it's their changes between members that test them. The runs have a frozen core, and on our test molecules r²SCAN's 2p shifts of Al, Si, P and S were on average 6 to 7% larger than all-electron PySCF's, by up to 0.6 eV, and some metals' were off by as large a share or more. A small shift whose initial- and final-state parts nearly cancel can be off by a larger one. A member with unlike atoms of an element gives the sort that its note names. Unless the quantity names an element, that atom can be of another element from one member to the next, as the one that binds comes first. Outside metals each face has its own zero, its vacuum level, so a change of binding energy between faces includes that of their potentials, and spectra wouldn't show it as it stands. Members can differ in their site and coverage, and their own records have the known errors."], "members": [{"member": "bare Si(100), with buckled dimers (p(2×2))", "note": "1s of N in Sn(NMe2)4, bonded to 2 C and Sn, and to Si of the surface; its sort is unchecked against measurements", "r²SCAN": 404.67, "HSE06": 404.78, "PBEsol": 404.7}, {"member": "Si(100)-(2×1), with one F on each dimer atom", "note": "1s of N in Sn(NMe2)4, bonded to 2 C and Sn, and to Si of the surface; its sort is unchecked against measurements", "r²SCAN": 405.38, "HSE06": 405.55, "PBEsol": 405.4}], "agreement": {"margin": 0.1, "all methods": {"on_each_member's_sign": {"agree": 2, "disagree": 0}, "on_each_pair's_order": {"agree": 1, "disagree": 0}}, "HSE06 against r²SCAN": {"on_each_member's_sign": {"agree": 2, "disagree": 0}, "on_each_pair's_order": {"agree": 1, "disagree": 0}, "mean_difference": 0.14, "mean_absolute_difference_as_percent_of_the_mean_size": 0.0, "mean_absolute_difference_in_changes_between_members_as_percent_of_their_mean_size": 8.5}, "PBEsol against r²SCAN": {"on_each_member's_sign": {"agree": 2, "disagree": 0}, "on_each_pair's_order": {"agree": 1, "disagree": 0}, "mean_difference": 0.025, "mean_absolute_difference_as_percent_of_the_mean_size": 0.0, "mean_absolute_difference_in_changes_between_members_as_percent_of_their_mean_size": 1.4}}}, {"quantity": "shift from free Sn(NMe2)4's N bonded to 2 C and Sn, in eV", "methods_and_checks": ["Plane-wave PAW DFT in VASP 6.6.1, as the difference of total energies with and without a core hole, corrected on a surface for the hole's periodic images. Each functional takes the same structure, which r²SCAN+rVV10 in our DFT code relaxed, mostly from a learned potential's proposal. Each element's binding energies are tied to one measured line, so the functionals' agreement on their size shows little, and it's their changes between members that test them. The runs have a frozen core, and on our test molecules r²SCAN's 2p shifts of Al, Si, P and S were on average 6 to 7% larger than all-electron PySCF's, by up to 0.6 eV, and some metals' were off by as large a share or more. A small shift whose initial- and final-state parts nearly cancel can be off by a larger one. A member with unlike atoms of an element gives the sort that its note names. Unless the quantity names an element, that atom can be of another element from one member to the next, as the one that binds comes first. Outside metals each face has its own zero, its vacuum level, so a change of binding energy between faces includes that of their potentials, and spectra wouldn't show it as it stands. Members can differ in their site and coverage, and their own records have the known errors."], "members": [{"member": "bare Si(100), with buckled dimers (p(2×2))", "note": "1s of N in Sn(NMe2)4, bonded to 2 C and Sn, and to Si of the surface; counted from free Sn(NMe2)4's N bonded to 2 C and Sn; its sort is unchecked against measurements", "r²SCAN": 1.29, "HSE06": 1.33, "PBEsol": 1.15}, {"member": "Si(100)-(2×1), with one F on each dimer atom", "note": "1s of N in Sn(NMe2)4, bonded to 2 C and Sn, and to Si of the surface; counted from free Sn(NMe2)4's N bonded to 2 C and Sn; its sort is unchecked against measurements", "r²SCAN": 2.0, "HSE06": 2.11, "PBEsol": 1.86}], "agreement": {"margin": 0.1, "all methods": {"on_each_member's_sign": {"agree": 2, "disagree": 0}, "on_each_pair's_order": {"agree": 1, "disagree": 0}}, "HSE06 against r²SCAN": {"on_each_member's_sign": {"agree": 2, "disagree": 0}, "on_each_pair's_order": {"agree": 1, "disagree": 0}, "mean_difference": 0.075, "mean_absolute_difference_as_percent_of_the_mean_size": 4.6, "mean_absolute_difference_in_changes_between_members_as_percent_of_their_mean_size": 9.9}, "PBEsol against r²SCAN": {"on_each_member's_sign": {"agree": 2, "disagree": 0}, "on_each_pair's_order": {"agree": 1, "disagree": 0}, "mean_difference": -0.14, "mean_absolute_difference_as_percent_of_the_mean_size": 8.5, "mean_absolute_difference_in_changes_between_members_as_percent_of_their_mean_size": 0.0}}}, {"quantity": "C 1s binding energy from the clean face's vacuum level, in eV", "methods_and_checks": ["Plane-wave PAW DFT in VASP 6.6.1, as the difference of total energies with and without a core hole, corrected on a surface for the hole's periodic images. Each functional takes the same structure, which r²SCAN+rVV10 in our DFT code relaxed, mostly from a learned potential's proposal. Each element's binding energies are tied to one measured line, so the functionals' agreement on their size shows little, and it's their changes between members that test them. The runs have a frozen core, and on our test molecules r²SCAN's 2p shifts of Al, Si, P and S were on average 6 to 7% larger than all-electron PySCF's, by up to 0.6 eV, and some metals' were off by as large a share or more. A small shift whose initial- and final-state parts nearly cancel can be off by a larger one. A member with unlike atoms of an element gives the sort that its note names. Unless the quantity names an element, that atom can be of another element from one member to the next, as the one that binds comes first. Outside metals each face has its own zero, its vacuum level, so a change of binding energy between faces includes that of their potentials, and spectra wouldn't show it as it stands. Members can differ in their site and coverage, and their own records have the known errors."], "members": [{"member": "bare Si(100), with buckled dimers (p(2×2))", "note": "1s of C in Sn(NMe2)4, bonded to 3 H and N; its sort is unchecked against measurements", "r²SCAN": 290.25, "HSE06": 290.27, "PBEsol": 290.15}, {"member": "Si(100)-(2×1), with one F on each dimer atom", "note": "1s of C in Sn(NMe2)4, bonded to 3 H and N; the mean of 6 at 291.89 and 2 at 291.69 in r²SCAN; its sort is unchecked against measurements", "r²SCAN": 291.84, "HSE06": 291.87, "PBEsol": 291.76}], "agreement": {"margin": 0.1, "all methods": {"on_each_member's_sign": {"agree": 2, "disagree": 0}, "on_each_pair's_order": {"agree": 1, "disagree": 0}}, "HSE06 against r²SCAN": {"on_each_member's_sign": {"agree": 2, "disagree": 0}, "on_each_pair's_order": {"agree": 1, "disagree": 0}, "mean_difference": 0.025, "mean_absolute_difference_as_percent_of_the_mean_size": 0.0, "mean_absolute_difference_in_changes_between_members_as_percent_of_their_mean_size": 0.6}, "PBEsol against r²SCAN": {"on_each_member's_sign": {"agree": 2, "disagree": 0}, "on_each_pair's_order": {"agree": 1, "disagree": 0}, "mean_difference": -0.09, "mean_absolute_difference_as_percent_of_the_mean_size": 0.0, "mean_absolute_difference_in_changes_between_members_as_percent_of_their_mean_size": 1.3}}}, {"quantity": "shift from free Sn(NMe2)4's C bonded to 3 H and N, in eV", "methods_and_checks": ["Plane-wave PAW DFT in VASP 6.6.1, as the difference of total energies with and without a core hole, corrected on a surface for the hole's periodic images. Each functional takes the same structure, which r²SCAN+rVV10 in our DFT code relaxed, mostly from a learned potential's proposal. Each element's binding energies are tied to one measured line, so the functionals' agreement on their size shows little, and it's their changes between members that test them. The runs have a frozen core, and on our test molecules r²SCAN's 2p shifts of Al, Si, P and S were on average 6 to 7% larger than all-electron PySCF's, by up to 0.6 eV, and some metals' were off by as large a share or more. A small shift whose initial- and final-state parts nearly cancel can be off by a larger one. A member with unlike atoms of an element gives the sort that its note names. Unless the quantity names an element, that atom can be of another element from one member to the next, as the one that binds comes first. Outside metals each face has its own zero, its vacuum level, so a change of binding energy between faces includes that of their potentials, and spectra wouldn't show it as it stands. Members can differ in their site and coverage, and their own records have the known errors."], "members": [{"member": "bare Si(100), with buckled dimers (p(2×2))", "note": "1s of C in Sn(NMe2)4, bonded to 3 H and N; counted from free Sn(NMe2)4's C bonded to 3 H and N; its sort is unchecked against measurements", "r²SCAN": -0.72, "HSE06": -0.71, "PBEsol": -0.8}, {"member": "Si(100)-(2×1), with one F on each dimer atom", "note": "1s of C in Sn(NMe2)4, bonded to 3 H and N; the mean of 6 at 0.92 and 2 at 0.73 in r²SCAN; counted from free Sn(NMe2)4's C bonded to 3 H and N; its sort is unchecked against measurements", "r²SCAN": 0.87, "HSE06": 0.89, "PBEsol": 0.82}], "agreement": {"margin": 0.1, "all methods": {"on_each_member's_sign": {"agree": 2, "disagree": 0}, "on_each_pair's_order": {"agree": 1, "disagree": 0}}, "HSE06 against r²SCAN": {"on_each_member's_sign": {"agree": 2, "disagree": 0}, "on_each_pair's_order": {"agree": 1, "disagree": 0}, "mean_difference": 0.015, "mean_absolute_difference_as_percent_of_the_mean_size": 1.9, "mean_absolute_difference_in_changes_between_members_as_percent_of_their_mean_size": 0.6}, "PBEsol against r²SCAN": {"on_each_member's_sign": {"agree": 2, "disagree": 0}, "on_each_pair's_order": {"agree": 1, "disagree": 0}, "mean_difference": -0.065, "mean_absolute_difference_as_percent_of_the_mean_size": 8.2, "mean_absolute_difference_in_changes_between_members_as_percent_of_their_mean_size": 1.9}}}, {"quantity": "shift from the substrate's own line, of a surface atom that the species has changed, in eV", "methods_and_checks": ["Plane-wave PAW DFT in VASP 6.6.1, as the difference of total energies with and without a core hole, corrected on a surface for the hole's periodic images. Each functional takes the same structure, which r²SCAN+rVV10 in our DFT code relaxed, mostly from a learned potential's proposal. Each element's binding energies are tied to one measured line, so the functionals' agreement on their size shows little, and it's their changes between members that test them. The runs have a frozen core, and on our test molecules r²SCAN's 2p shifts of Al, Si, P and S were on average 6 to 7% larger than all-electron PySCF's, by up to 0.6 eV, and some metals' were off by as large a share or more. A small shift whose initial- and final-state parts nearly cancel can be off by a larger one. A member with unlike atoms of an element gives the sort that its note names. Unless the quantity names an element, that atom can be of another element from one member to the next, as the one that binds comes first. Outside metals each face has its own zero, its vacuum level, so a change of binding energy between faces includes that of their potentials, and spectra wouldn't show it as it stands. Members can differ in their site and coverage, and their own records have the known errors."], "members": [{"member": "bare Si(100), with buckled dimers (p(2×2))", "note": "2p3/2 of surface Si bonded to 3 Si, and to N of the species; its sort is unchecked against measurements", "r²SCAN": 0.74, "HSE06": 0.79, "PBEsol": 0.67}, {"member": "Si(100)-(2×1), with one F on each dimer atom", "note": "2p3/2 of surface Si bonded to F and 3 Si, and to N of the species; its sort is unchecked against measurements", "r²SCAN": 1.35, "HSE06": 1.39, "PBEsol": 1.19}], "agreement": {"margin": 0.1, "all methods": {"on_each_member's_sign": {"agree": 2, "disagree": 0}, "on_each_pair's_order": {"agree": 1, "disagree": 0}}, "HSE06 against r²SCAN": {"on_each_member's_sign": {"agree": 2, "disagree": 0}, "on_each_pair's_order": {"agree": 1, "disagree": 0}, "mean_difference": 0.045, "mean_absolute_difference_as_percent_of_the_mean_size": 4.3, "mean_absolute_difference_in_changes_between_members_as_percent_of_their_mean_size": 1.6}, "PBEsol against r²SCAN": {"on_each_member's_sign": {"agree": 2, "disagree": 0}, "on_each_pair's_order": {"agree": 1, "disagree": 0}, "mean_difference": -0.115, "mean_absolute_difference_as_percent_of_the_mean_size": 11.0, "mean_absolute_difference_in_changes_between_members_as_percent_of_their_mean_size": 14.8}}}]}